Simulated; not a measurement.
{"formula": "NiP4O11", "space_group": "P2_1/c", "property": "electric field gradients and quadrupole couplings", "method": {"name": "r²SCAN+U (U = 2.4 eV on Ni)", "program": "our DFT code", "known_error": "In our tests on 74 crystals, none a known magnet or with a U, 83 quadrupole couplings lay typically 10% from the measured ones, but small ones can be far off, and in four salts with nearly degenerate d orbitals Fe's Mössbauer splittings were mostly 1.6 to 3 times too large."}, "notes": ["The gradients are for atoms at rest. Vzz is the tensor's principal value of largest size. A coupling is the size of eQVzz/h, for the isotope's tabulated quadrupole moment Q (Stone, IAEA, INDC(NDS)-0833, 2021). A site's number counts its element's sites in the structure's order.", "The gradient at Ni is less sure than the known error says. In our repeats of gradients over 0.3 × 10²¹ V/m² that passed our other checks, our DFT code's and VASP's sizes differed by over a quarter at 17 of 48 sites of Ni and 12 of 44 of Ir, against 4% of all others.", "The gradients are those of the magnetic state, whose order, uneven filling of the orbitals or slight distortion can give a site a gradient or an asymmetry that the structure's symmetry forbids. Where it makes a site's atoms differ, the largest is given. An NQR line leaves out the hyperfine field of that order, which would split it.", "The remaining notes are on the crystal's structure and ground state.", "In our tests on oxides of divalent Mn or Ni, the gap in r²SCAN with a U was mostly too narrow, by up to 1.8 eV.", "r²SCAN+U can choose the wrong magnetic order, or give one to a crystal that really has none."], "caution": "The crystal's structure or ground state is in some doubt; see the notes after the results.", "structure": {"cell": {"a": 9.407, "b": 8.044, "c": 13.187, "beta": 123.54}, "sites": [["Ni", "4e", 0.2473, 0.0147, 0.2806], ["P", "4e", 0.1367, 0.1131, 0.8251], ["P", "4e", 0.3153, 0.6123, 0.2552], ["P", "4e", 0.3307, 0.6256, 0.0428], ["P", "4e", 0.3307, 0.5003, 0.5729], ["O", "4e", 0.0113, 0.5799, 0.6675], ["O", "4e", 0.1504, 0.242, 0.264], ["O", "4e", 0.1702, 0.5533, 0.2693], ["O", "4e", 0.2274, 0.5412, 0.9244], ["O", "4e", 0.2465, 0.071, 0.1281], ["O", "4e", 0.2515, 0.568, 0.1209], ["O", "4e", 0.2751, 0.6793, 0.5205], ["O", "4e", 0.3075, 0.1045, 0.9643], ["O", "4e", 0.3655, 0.7135, 0.7897], ["O", "4e", 0.4675, 0.0134, 0.8374], ["O", "4e", 0.4822, 0.118, 0.3797]], "relaxed_in": "r²SCAN+U (U = 2.4 eV on Ni)", "starting_structure": "a measured one from the Crystallography Open Database"}, "values": {"sites": {"Ni": {"Vzz_1e21_V_per_m2": -1.51, "asymmetry": 0.35, "isotope": "61Ni", "quadrupole_coupling_size_MHz": 5.93, "highest_NQR_line_MHz": 3.02}, "P1": {"Vzz_1e21_V_per_m2": -10.2, "asymmetry": 0.54}, "P2": {"Vzz_1e21_V_per_m2": -5.54, "asymmetry": 0.68}, "P3": {"Vzz_1e21_V_per_m2": -9.51, "asymmetry": 0.51}, "P4": {"Vzz_1e21_V_per_m2": -6.79, "asymmetry": 0.29}, "O1": {"Vzz_1e21_V_per_m2": 9.02, "asymmetry": 0.29, "Vzz_axis": "towards a neighbouring P", "isotope": "17O", "quadrupole_coupling_size_MHz": 5.58, "highest_NQR_line_MHz": 1.65}, "O2": {"Vzz_1e21_V_per_m2": 9.24, "asymmetry": 0.25, "Vzz_axis": "towards a neighbouring P", "isotope": "17O", "quadrupole_coupling_size_MHz": 5.72, "highest_NQR_line_MHz": 1.69}, "O3": {"Vzz_1e21_V_per_m2": 14.1, "asymmetry": 0.34, "Vzz_axis": "at 21° to its shortest bond (to P)", "isotope": "17O", "quadrupole_coupling_size_MHz": 8.75, "highest_NQR_line_MHz": 2.57}, "O4": {"Vzz_1e21_V_per_m2": 9.08, "asymmetry": 0.19, "Vzz_axis": "towards a neighbouring P", "isotope": "17O", "quadrupole_coupling_size_MHz": 5.62, "highest_NQR_line_MHz": 1.67}, "O5": {"Vzz_1e21_V_per_m2": 8.35, "asymmetry": 0.15, "Vzz_axis": "towards a neighbouring P", "isotope": "17O", "quadrupole_coupling_size_MHz": 5.17, "highest_NQR_line_MHz": 1.54}, "O6": {"Vzz_1e21_V_per_m2": 13.5, "asymmetry": 0.42, "Vzz_axis": "along c", "isotope": "17O", "quadrupole_coupling_size_MHz": 8.33, "highest_NQR_line_MHz": 2.42}, "O7": {"Vzz_1e21_V_per_m2": 14.8, "asymmetry": 0.22, "Vzz_axis": "at 16° to its shortest bond (to P)", "isotope": "17O", "quadrupole_coupling_size_MHz": 9.15, "highest_NQR_line_MHz": 2.72}, "O8": {"Vzz_1e21_V_per_m2": 13.4, "asymmetry": 0.49, "Vzz_axis": "at 25° to its shortest bond (to P)", "isotope": "17O", "quadrupole_coupling_size_MHz": 8.29, "highest_NQR_line_MHz": 2.38}, "O9": {"Vzz_1e21_V_per_m2": 8.5, "asymmetry": 0.18, "Vzz_axis": "towards a neighbouring P", "isotope": "17O", "quadrupole_coupling_size_MHz": 5.26, "highest_NQR_line_MHz": 1.57}, "O10": {"Vzz_1e21_V_per_m2": 14.4, "asymmetry": 0.31, "Vzz_axis": "at 22° to its shortest bond (to P)", "isotope": "17O", "quadrupole_coupling_size_MHz": 8.93, "highest_NQR_line_MHz": 2.63}, "O11": {"Vzz_1e21_V_per_m2": 9.39, "asymmetry": 0.07, "Vzz_axis": "towards a neighbouring P", "isotope": "17O", "quadrupole_coupling_size_MHz": 5.81, "highest_NQR_line_MHz": 1.74}}}, "ground_state": {"method": "r²SCAN+U", "program": "our DFT code", "energy_above_hull_meV_per_atom": 0, "magnetic_order": "ferromagnetic", "kind_of_order_is_decided_in_this_method": false}, "notes_on_the_results": {"notes": ["By Löwdin's projections, O10's p orbital along the axis of Vzz holds 1.47 electrons, and the two across it 1.81 each on average; O3's p orbital along the axis of Vzz holds 1.47 electrons, and the two across it 1.80 each on average; O7's p orbital along the axis of Vzz holds 1.48 electrons, and the two across it 1.82 each on average. These counts move charge from anions to cations, so they compare only between sites with like neighbours, and to about 0.03 electron. In our tests such counts followed large changes of a gradient, but not always those of about 10%.", "The remaining notes are on the crystal's structure and ground state.", "The magnetic order is undecided, since the lowest states are too close to rank with confidence."]}, "run_times": {"this_property": ["Our DFT code, r²SCAN+U single point with electric field gradients (64 atoms, 48 k-points, spin-polarised): 2.0 min on 16 vCPUs (AMD EPYC).", "Our DFT code, r²SCAN+U single point (64 atoms, 48 k-points, spin-polarised): 2.9 min on 16 vCPUs (AMD EPYC).", "Together these used 78 vCPU-minutes."]}}